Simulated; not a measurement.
{"molecule": "Si(vinyl)", "what": "The cross section and rate for the ionisation of vinylsilicon by electrons, with its polarisability, in the gas", "formula": "C2H3Si", "ligands": {"vinyl": "vinyl"}, "about": "Each species is calculated as one molecule in vacuum, in its lowest form found. Molecules are chosen to fill series, and some have never been made.", "series": ["The ions of M(vinyl), in the gas", "The ions of SiX, in the gas", "The ions of SiHₙ(vinyl), in the gas", "The ions of SiMeₙ(vinyl), in the gas", "The ions of Si(vinyl)ₙ, in the gas", "The ions of Si(vinyl)Fₙ, in the gas", "The ions of Si(vinyl)Clₙ, in the gas"], "method": {"structure": "The lowest form found of the neutral, a doublet, from starts that the learned potential OrbMol-v2 proposed. It was relaxed in ωB97X-D3(BJ), in PySCF.", "cross_section": "The binary-encounter-Bethe (BEB) model of Kim and Rudd (Phys. Rev. A 50, 3954), a formula with no fitted constant, on the binding and kinetic energies of Hartree–Fock orbitals from PySCF 2.15.1. Those are in def2-TZVP. The level with the largest share (96%) of the orbital that ωB97X-D3(BJ)'s ion lacks is moved to ωB97M-V's vertical ionisation energy, as is any that lies above that, and the others keep Hartree–Fock's energies, which are often too deep. The rates depend strongly on those levels, so they're rougher than the peak. It's the total over all the ions that a collision gives, but leaves out excitation followed by autoionisation. Orbitals of like energies are listed together. Atoms beyond Ne have that basis uncontracted, and SBKJC core potentials, after Huo and Kim (Chem. Phys. Lett. 319, 576). Ionisation from those cores is left out.", "on_G₀W₀'s_levels": "The same sum, on ωB97X-D3(BJ)'s orbitals in that basis, with their binding energies from PySCF's G₀W₀ (density-fitted, by analytic continuation), and with no level moved. Each estimates a band of the photoelectron spectrum, without spin–orbit coupling, though beyond about 20 eV a real band often breaks up into satellites. Levels that DFT puts deeper than 40 eV only keep DFT's energies, and are marked so. A level's make-up is Löwdin's, in the free atoms' orbitals. Each spin has levels of its own, which only roughly stand for the ion's multiplets.", "dipole_and_polarisability": "ωB97M-V without its VV10 term, in PySCF, with all electrons in x2c-TZVPPall and diffuse functions. The polarisability is the electronic part alone, from the dipole in small static fields."}, "checks_against_measurements": ["On 13 measured peak cross sections of main-group molecules (etchants, CO2 and halides of Si, Ga, Ge and Sn), BEB on Hartree–Fock's levels is off by a mean of 1.54 Å² (20.6%), and it misses the limits that were set beforehand (20% in values, 50% in their differences, and 85% of those with the right sign). Its mean signed error is -9.8%, and its largest is 3.71 Å². Its differences between related molecules are 38% off, and 10 of the 11 that are clearly not zero have the right sign. On those 13, BEB on G₀W₀'s levels is off by 22.7%, and misses the limits too. On 7 more (alcohols, oxides of nitrogen and C2H2), which are too few to judge, the two are off by 12.5% and 20.6%, or 16.1% and 19.5% with a rough value for SiMe4.", "The rates, and the cross sections away from the peak, aren't checked.", "On 240 measured photoelectron bands up to 20 eV, of 50 small closed-shell molecules with no metal (matched in order), G₀W₀ is off by a mean of 0.24 eV (1.6%) and at most 1.0 eV, which passes the limit of 3% that was set beforehand. On 58 measured first bands of closed shells, many with heavy atoms, G₀W₀ is off by a mean of 0.15 eV (1.3%) and at most 0.5 eV, which passes the limit of 3% that was set beforehand. Radicals' aren't checked.", "On 16 measured polarisabilities (of hydrides, halides, three metallocenes and OsO4), ωB97M-V is off by a mean of 0.31 Å³ (3.6%), which passes the limit of 6% that was set beforehand, as do its trends. It had no case like this one, so this counts as unchecked."], "vertical_ionisation_energy_eV": {"ωB97M-V": 6.83, "PBE0-D3(BJ)": 7.12, "r²SCAN-D4": 7.22, "B2GP-PLYP-D3(BJ)": 6.9, "CCSD(T)": 7.0}, "Hartree–Fock_orbitals_[binding_eV,kinetic_eV,electrons]": [[7.5, 14.7, 1, "moved to the ionisation energy"], [9.9, 17.9, 1], [10.4, 21.4, 1], [10.8, 25.3, 1], [11.5, 24.8, 1], [14.0, 24.3, 1], [14.5, 25.4, 1], [16.1, 31.9, 1], [16.5, 30.1, 1], [17.7, 22.2, 2], [21.7, 31.3, 2], [28.1, 39.6, 2], [305.5, 435.9, 4]], "BEB_cross_section_Å²": {"8 eV": 0.307, "10 eV": 0.806, "12 eV": 1.61, "15 eV": 2.89, "20 eV": 4.83, "30 eV": 7.31, "50 eV": 8.89, "70 eV": 8.91, "100 eV": 8.29, "200 eV": 6.2, "500 eV": 3.48, "1000 eV": 2.07}, "its_peak": {"eV": 60, "Å²": 8.99}, "BEB_rate_coefficient_for_Maxwellian_electrons_m³_per_s": {"kT = 2 eV": {"value": 9.9e-16, "with_the_methods'_highest_and_lowest_ionisation_energies": [8e-16, 9.9e-16]}, "kT = 3 eV": {"value": 4.9e-15, "with_the_methods'_highest_and_lowest_ionisation_energies": [4.2e-15, 4.9e-15]}, "kT = 5 eV": {"value": 2.1e-14, "with_the_methods'_highest_and_lowest_ionisation_energies": [1.9e-14, 2.1e-14]}, "kT = 10 eV": {"value": 8.2e-14, "with_the_methods'_highest_and_lowest_ionisation_energies": [7.8e-14, 8.2e-14]}}, "on_G₀W₀'s_levels": {"G₀W₀_levels_[binding_eV,kinetic_eV,electrons,make-up]": [[7.1, 16.3, 1, "76% Si 3p, 23% C 2p"], [9.8, 21.0, 1, "36% Si 3p, 29% Si 3s"], [10.1, 22.8, 1, "35% Si 3p, 27% C 2p"], [10.4, 25.7, 1, "92% C 2p"], [10.9, 24.9, 1, "86% C 2p"], [13.4, 25.5, 2, "44% C 2p, 34% H 1s"], [15.0, 30.7, 2, "64% C 2p"], [16.2, 21.8, 2, "61% C 2p"], [19.4, 31.7, 2, "32% C 2s, 29% C 2p"], [24.2, 40.0, 2, "65% C 2s"], [279.5, 435.4, 4, "99% C 1s", "DFT's"]], "BEB_cross_section_Å²": {"8 eV": 0.201, "10 eV": 0.654, "12 eV": 1.52, "15 eV": 2.86, "20 eV": 5.03, "30 eV": 7.77, "50 eV": 9.46, "70 eV": 9.48, "100 eV": 8.82, "200 eV": 6.59, "500 eV": 3.69, "1000 eV": 2.2}, "its_peak": {"eV": 60, "Å²": 9.57}, "BEB_rate_coefficient_for_Maxwellian_electrons_m³_per_s": {"kT = 2 eV": 8.6e-16, "kT = 3 eV": 4.6e-15, "kT = 5 eV": 2.1e-14, "kT = 10 eV": 8.5e-14}, "agreement": "Its first level, at 7.10 eV, is 4% above ωB97M-V's vertical ionisation energy. Its peak is 6% above that on Hartree–Fock's levels, and its rate at kT = 3 eV is 6% below theirs."}, "in_ωB97M-V": {"dipole_moment_D": 0.38, "mean_polarisability_Å³": 9.91}, "atoms_in_ωB97X-D3(BJ)_Å": "Si 0.000 0.000 0.000; C -1.889 -0.120 2.156; C -0.627 0.061 1.716; H -2.709 -0.336 1.476; H -2.148 -0.059 3.209; H 0.134 0.274 2.475", "run_times": ["ωB97X-D3(BJ) relaxations of a neutral species, with its vibrations, and its single points in four functionals and with spin–orbit coupling, and its ions at that structure, its Hartree–Fock orbitals and its dipole in small fields, in PySCF (6 atoms): 266 s on 4 vCPUs (AMD EPYC).", "ωB97X-D3(BJ) single points of a neutral and its cation, with the neutral's Hartree–Fock orbitals and G0W0 levels, in PySCF (6 atoms): 28 s on 4 vCPUs (AMD EPYC)."]}